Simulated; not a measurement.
{"formula": "TlV2Cl8", "space_group": "C2/m", "property": "relaxed structure and formation energy", "method": {"name": "r²SCAN+U+rVV10 (U = 1 eV on V)", "program": "our DFT code", "known_error": "On oxides and halides with a U in our tests, it missed measured formation enthalpies by 0.03 eV per atom and volumes by 2% on average. Its competing phases and elements may have used any of our builds. Put on one zero, their energies agreed within 0.13 meV per atom in nine of ten, but about one magnetic run in fifty ended in another state."}, "notes": ["A learned potential took the relaxation's first steps, and DFT finished it. No distortion of lower symmetry was looked for, except any that an order of spins or orbitals brings, so the crystal may be unstable against one.", "The values with spin–orbit coupling rest on a further run, with no atom moved and the spins started along c. All the others leave it out. In our tests on six compounds, our DFT code and VASP differed by 0.01 eV per atom on average in the coupling's effect on the formation energy.", "The hull is built from a list of measured and predicted phases of these elements, in the same method. Most of those were relaxed by a learned potential and then loosely by DFT, which in a few left the potential's cell as it was.", "The energies of the metals with a U, and of O₂, F₂ and Cl₂, each have a shift that is fitted to measured formation enthalpies.", "The states at the Fermi level are averaged over about 0.1 eV.", "A label such as Cl1 counts that element's sites, in the structure's order.", "The formation energy is relative to hcp Tl, V's fitted energy and Cl₂'s fitted energy.", "Our list of phases has no other structure of this formula, so none was compared.", "r²SCAN+U+rVV10 can choose the wrong magnetic order, or give one to a crystal that really has none."], "caution": "Some of these results are doubtful; see the notes after them.", "structure": {"cell": {"a": 12.653, "b": 6.789, "c": 7.893, "beta": 108.55}, "sites": [["Tl", "2a", 0, 0, 0], ["V", "4i", 0.2058, 0, 0.6888], ["Cl", "4i", 0.1735, 0, 0.3988], ["Cl", "4i", 0.3858, 0, 0.8176], ["Cl", "8j", 0.1265, 0.249, 0.7754]], "relaxed_in": "r²SCAN+U+rVV10 (U = 1 eV on V)", "before_relaxation": {"source": "a calculated one from the Alexandria database", "space_group": "C2/m", "cell": {"a": 13.371, "b": 7.539, "c": 7.943, "beta": 106.55}, "sites": [["Tl", "2a", 0, 0, 0], ["V", "4i", 0.2014, 0, 0.6863], ["Cl", "4i", 0.1716, 0, 0.4003], ["Cl", "4i", 0.3689, 0, 0.8125], ["Cl", "8j", 0.1274, 0.2286, 0.7725]]}}, "values": {"formation_energy_eV_per_atom": -1.246, "energy_above_hull_meV_per_atom": 115, "band_gap_eV": 0.0, "states_at_fermi_level_per_eV_per_atom": 0.47, "unenhanced_sommerfeld_coefficient_mJ_per_K2_per_mol_of_atoms": 1.11, "density_g_per_cm3": 3.05, "volume_Å3_per_atom": 29.22, "magnetic_order": "ferromagnetic", "kind_of_order_is_decided_in_this_method": false, "net_moment_μB_per_formula_unit": 3.0, "formation_energy_with_spin_orbit_eV_per_atom": -1.228, "band_gap_with_spin_orbit_eV": 0.0, "states_at_fermi_level_with_spin_orbit_per_eV_per_atom": 0.46, "dimensions_of_bonding": 1, "is_polar": false, "nearest_neighbours_Å": {"V–Cl": 2.18, "Tl–Cl": 3.21}, "neighbours": {"Tl": "10 Cl (2 at 3.21, 4 at 3.22 and 4 at 3.79 Å)", "V": "4 Cl (3 at 2.18 and 1 at 2.19 Å) [VCl₄ tetrahedron, angles 101 to 112°]", "Cl1": "1 V at 2.19 Å and 1 Tl at 3.21 Å (V–Cl–Tl 150°)", "Cl2": "1 V at 2.18 Å and 2 Tl at 3.79 Å", "Cl3": "1 V at 2.18 Å and 1 Tl at 3.22 Å (V–Cl–Tl 97°)"}, "lowest_mixture_of_other_formulas": [{"formula": "VCl3", "space_group": "P-1", "share_of_atoms": 0.606, "formation_energy_eV_per_atom": -1.498, "structure_is_from": "the Materials Project"}, {"formula": "Tl2VCl6", "space_group": "I4/mmm", "share_of_atoms": 0.273, "formation_energy_eV_per_atom": -1.279, "structure_is_from": "Alexandria"}, {"formula": "TlCl3", "space_group": "C2/m", "share_of_atoms": 0.121, "formation_energy_eV_per_atom": -0.855, "structure_is_from": "the Materials Project"}], "energy_above_that_mixture_meV_per_atom": 115}, "notes_on_the_results": {"notes": ["Through its 10 Cl, Tl shares edges with 2 Tl and 2 V, and corners with 6 V. Through its 4 Cl, V shares an edge with 1 Tl, and corners with 3 Tl.", "The strongest bonds, judged by their lengths, form chains, and the shortest contact between those is Cl–Cl at 3.37 Å.", "The magnetic order is undecided, since the lowest states are too close to rank with confidence.", "Occupations of the d shells' natural orbitals, out of 1 for each spin, with U = 1 eV on V: V, majority 0.99, 0.69, 0.29 × 2, 0.25 and minority 0.24, 0.23, 0.21, 0.13, 0.11.", "The electrons with a U may settle in several states, and this is the lowest that a search found in this cell.", "Its Fermi level lies about 0.2 eV below a gap of about 1.4 eV, with 1 hole between them for every 11 atoms.", "The crystal comes out as a metal with its U, which suits insulators: a U favours moments, and an order of charges or orbitals that would open a gap can be missed."]}, "run_times": {"relaxation_and_ground_state": ["The learned potential PET-OMat, first guess at the structure, which DFT may not use (11 atoms): 8 s on 4 vCPUs (AMD EPYC).", "Our DFT code, r²SCAN+U+rVV10 single point, 18 runs: from 10 s (11 atoms, 3×3×3 k-mesh, spin-polarised) to 57 s (22 atoms, 30 k-points, spin-polarised, light settings) on 4 vCPUs, summing to 8.0 min.", "Our DFT code, r²SCAN+U+rVV10 single point, 8 runs (spin-polarised, light settings): from 8 s (11 atoms, 72 k-points) to 29 s (22 atoms, 36 k-points) on 16 vCPUs, summing to 96 s.", "Our DFT code, r²SCAN+U+rVV10 single point (22 atoms, 36 k-points, spin-polarised, light settings): 3 s on one H100 GPU.", "Our DFT code, r²SCAN+U+rVV10 search for the lowest filling of the orbitals, 2 runs (11 atoms, spin-polarised, light settings): 37 s (12 k-points) and 3.7 min (9 k-points) on 4 vCPUs (Intel Xeon).", "Our DFT code, r²SCAN+U+rVV10 relaxation, 2 runs (spin-polarised): 6 s (11 atoms, 100 k-points, 8 steps) and 11 s (44 atoms, 96 k-points, 5 steps) on one H100 GPU.", "Our DFT code, r²SCAN+U+rVV10 relaxation, 4 runs (spin-polarised, 2 steps): from 18 s (11 atoms, 135 k-points) to 53 s (22 atoms, 192 k-points) on 16 vCPUs, summing to 2.1 min.", "Our DFT code, r²SCAN+U+rVV10 single point with band energies (11 atoms, 384 k-points, bands at 216 k-points, spin-polarised): 4 s on one H100 GPU.", "Our DFT code, r²SCAN+U+rVV10 single point with band energies, 2 runs (11 atoms, 384 k-points, spin-polarised): 78 s (bands at 59 k-points) and 2.4 min (bands at 15 k-points) on 4 vCPUs (Intel Xeon).", "Our DFT code, r²SCAN+U+rVV10 single point with density of states (11 atoms, 60 k-points, 480-point k-mesh for the density of states, spin-polarised): 37 s on 4 vCPUs (Intel Xeon 6975P-C).", "Our DFT code, r²SCAN+U+rVV10+SOC single point with density of states (11 atoms, 60 k-points, 480-point k-mesh for the density of states): 31 s on 16 vCPUs (AMD EPYC 9R45).", "Together these used 2.3 vCPU-hours and 24 s of an H100."]}}